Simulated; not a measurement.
{"material": "amorphous Ge₁₇Sb₈Se₇₅", "family": "infrared chalcogenide glasses", "design": {"base": "Se", "second": "Ge", "second_percent": 17, "third": "Sb", "third_percent": 8, "fourth": null, "fourth_percent": 0}, "nominal_atomic_percent": {"Ge": 17.0, "Sb": 8.0, "Se": 75.0}, "method": "One cell of this glass, which learned potentials quenched from the melt and DFT then relaxed. One cell's values scatter about the glass's. The melts were cooled under a load, which was chosen to bring six trial glasses near their measured densities. So fast a quench leaves more disorder than a real glass has, and the composition may really crystallise or unmix. VASP then calculated the cells in r²SCAN+rVV10 at one k-point, without spin. A cell counts as relaxed if no force is over 0.15 eV/Å. A learned potential proposes how the ions follow a strain or a field, and directions in which it slides are pinned. That can leave one cell's modulus a fifth too high. The moduli are Voigt's averages, an upper bound. Neighbours are counted within 0.4 Å of the sum of their covalent radii but not across four-membered rings, and their means are over the atoms. The mean bond length averages each kind of bond's median. The formation energy is from the elements' crystals and molecules, whose runs had their own cutoff and k-meshes, with no correction. The electrons' responses are plain r²SCAN's. The spectrum is of independent electrons on a finer mesh, with the empty bands raised by HSE06's shift. Tauc's line is fitted where α is 100,000 to 400,000 per cm. The index is at 1550 nm, from that spectrum alone. The index leaves out the defects' absorption, below the Tauc gap or under 0.25 eV in r²SCAN. A nearly gapless cell's index can be a fifth from the others'.", "check_against_measurements": {"summary": "Against measurements on chalcogenide films and glasses, this method's mean error, and its root-mean-square error in a change, were: density 3% low and 4% (32 cases, and 1 with no value); Young's modulus 14% low and 20% (32 cases); index 7% high and 11% (18 cases); dielectric constant κ 4% high and 24% (8 cases, and 2 with no value); Tauc gap 22% low and 29% (27 cases). Over amorphous materials of all sorts, they were 1% high and 2% for 50 bond lengths, and 1% high and 13% for 53 coordination numbers. Between like materials the Tauc gap did no better than predicting no change. There were too few cases to judge dielectric constant κ. No formation energy or thermal conductivity was compared.", "properties": {"density": {"bar": "met", "least_change_taken_as_resolved": "10%"}, "Young's modulus": {"bar": "missed, with an error in a change of 20%, against a bar of 13% and 44% for predicting no change", "least_change_taken_as_resolved": "22%"}, "refractive index": {"bar": "missed, with an error in a change of 11%, against a bar of 3.5% and 22% for predicting no change", "least_change_taken_as_resolved": "13%"}, "mean bond length": {"bar": "missed, with an error in a change of 2.7% among films, against a bar of 2% and 22% for predicting no change", "least_change_taken_as_resolved": "4%"}, "mean coordination number": {"bar": "missed, with an error in a change of 13% (15% among films), against a bar of 10% and 69% for predicting no change", "least_change_taken_as_resolved": "17%"}}, "failed": {"Tauc gap, between like materials": "an error in a change of 29%, against a bar of 9% and 24% for predicting no change"}}, "atoms_in_the_cell": {"Ge": 17, "Sb": 8, "Se": 75}, "density_g_per_cm3": 4.513, "youngs_modulus_gpa": 16.392, "mean_coordination": 2.44, "mean_bond_length_angstrom": 2.431, "formation_energy_ev_per_atom": -0.126, "bulk_modulus_gpa": 13.44, "shear_modulus_gpa": 6.32, "failures": [], "structure_from_the_learned_potential": {"cubic_cell_side_angstrom": 14.473, "positions_angstrom": {"Ge": [[5.317, 5.108, 9.184], [5.388, 9.809, 12.663], [9.695, 2.457, 0.911], [11.144, 5.001, 4.723], [1.645, 7.051, 1.152], [10.277, 11.05, 13.654], [1.621, 1.916, 5.371], [13.791, 5.708, 13.337], [0.066, 13.888, 3.117], [12.748, 12.188, 11.171], [2.97, 3.697, 7.857], [10.969, 0.346, 8.936], [6.778, 0.452, 2.078], [4.785, 7.161, 3.172], [14.055, 6.648, 6.168], [9.456, 2.602, 6.643], [8.113, 8.845, 11.905]], "Sb": [[5.821, 8.91, 5.712], [3.825, 1.079, 1.006], [2.024, 13.157, 6.82], [7.438, 10.981, 1.547], [13.046, 9.267, 8.524], [10.521, 4.474, 12.091], [12.744, 1.173, 0.553], [7.598, 4.823, 2.698]], "Se": [[8.877, 9.647, 4.287], [5.014, 11.711, 8.648], [1.065, 9.468, 7.719], [10.608, 2.666, 8.753], [7.396, 0.836, 8.7], [10.279, 5.982, 6.716], [8.284, 4.623, 6.55], [9.097, 11.291, 7.696], [7.916, 0.785, 6.422], [6.447, 6.878, 1.512], [12.854, 14.448, 10.331], [4.213, 9.39, 3.706], [11.474, 14.062, 6.73], [2.188, 4.184, 5.683], [3.311, 13.199, 2.155], [4.314, 11.806, 6.379], [3.168, 10.046, 11.868], [10.482, 11.387, 11.271], [12.666, 3.639, 10.752], [0.927, 6.976, 12.085], [9.242, 9.243, 6.603], [10.519, 1.024, 13.683], [13.222, 12.825, 13.425], [6.078, 4.21, 11.284], [0.782, 1.741, 3.189], [2.821, 5.867, 2.812], [5.118, 10.628, 0.376], [9.973, 5.955, 2.868], [5.302, 3.302, 7.622], [8.93, 13.847, 9.771], [14.39, 10.672, 10.577], [5.636, 6.35, 5.21], [0.064, 1.447, 7.149], [9.697, 8.056, 10.294], [14.136, 9.002, 3.247], [11.052, 2.61, 4.911], [1.544, 8.004, 5.888], [12.504, 10.85, 0.007], [4.723, 8.559, 8.085], [1.62, 1.958, 8.845], [13.53, 5.121, 4.429], [3.004, 3.631, 14.221], [5.194, 2.042, 2.946], [9.106, 5.79, 10.287], [8.816, 12.677, 0.125], [12.013, 8.592, 2.292], [6.506, 7.124, 8.618], [1.161, 9.368, 1.459], [3.111, 12.325, 12.551], [12.285, 8.125, 6.135], [9.19, 8.967, 14.049], [6.062, 0.401, 14.297], [12.237, 13.997, 2.582], [6.178, 7.567, 12.389], [2.619, 2.872, 12.122], [0.354, 12.393, 4.954], [8.899, 1.214, 2.788], [2.572, 13.525, 10.651], [10.788, 10.447, 3.165], [1.179, 13.041, 1.196], [2.998, 5.606, 9.214], [4.673, 13.852, 9.54], [13.118, 6.924, 9.736], [14.122, 5.41, 8.207], [14.118, 5.802, 1.188], [7.076, 10.92, 11.387], [2.77, 6.569, 13.557], [11.643, 6.593, 13.012], [8.057, 3.998, 0.226], [11.766, 3.39, 1.576], [4.766, 2.289, 11.249], [13.889, 3.4, 12.734], [3.458, 0.493, 5.681], [6.454, 12.852, 3.183], [11.412, 11.861, 7.515]]}}, "structure_relaxed_by_dft": {"cubic_cell_side_angstrom": 14.409, "positions_angstrom": {"Ge": [[5.455, 5.126, 8.966], [5.362, 9.652, 12.598], [9.599, 2.463, 0.928], [11.081, 4.964, 4.663], [1.744, 7.147, 0.943], [10.207, 10.901, 13.641], [1.5, 1.912, 5.448], [13.67, 5.662, 13.107], [14.363, 13.773, 3.218], [12.617, 12.155, 11.158], [2.999, 3.729, 7.81], [10.842, 0.416, 8.994], [6.689, 0.432, 2.057], [4.753, 7.284, 3.122], [13.998, 6.606, 6.176], [9.371, 2.567, 6.57], [8.096, 8.743, 11.816]], "Sb": [[5.77, 9.134, 5.701], [3.681, 0.895, 1.021], [2.044, 13.068, 6.871], [7.357, 10.828, 1.614], [13.045, 9.322, 8.504], [10.386, 4.273, 11.939], [12.613, 1.065, 0.594], [7.496, 4.867, 2.666]], "Se": [[8.975, 9.457, 4.276], [5.117, 11.672, 8.692], [1.146, 9.362, 7.794], [10.463, 2.733, 8.729], [7.318, 0.917, 8.663], [10.195, 5.932, 6.654], [8.205, 4.599, 6.416], [9.001, 11.258, 7.661], [7.833, 0.75, 6.385], [6.384, 6.911, 1.436], [12.699, 0.034, 10.429], [4.157, 9.512, 3.669], [11.439, 14.019, 6.819], [2.13, 4.186, 5.662], [3.293, 13.002, 2.183], [4.469, 11.935, 6.403], [3.114, 9.819, 11.833], [10.38, 11.308, 11.257], [12.623, 3.49, 10.708], [0.539, 6.892, 11.47], [9.234, 9.186, 6.639], [10.399, 0.99, 13.639], [13.137, 12.7, 13.422], [6.332, 4.198, 11.006], [0.538, 1.708, 3.323], [2.77, 6.01, 2.754], [5.059, 10.388, 0.39], [9.893, 5.931, 2.819], [5.307, 3.29, 7.435], [8.799, 13.803, 9.741], [14.348, 10.73, 10.511], [5.7, 6.531, 5.132], [0.053, 1.516, 7.33], [9.794, 8.012, 10.283], [14.287, 8.973, 3.096], [11.027, 2.565, 4.895], [1.566, 7.925, 5.922], [12.457, 10.682, 0.002], [4.816, 8.596, 8.111], [1.769, 1.964, 8.903], [13.473, 5.12, 4.401], [3.225, 4.347, 14.028], [5.1, 2.011, 2.902], [9.18, 5.764, 10.068], [8.794, 12.52, 0.237], [12.119, 8.425, 2.323], [6.631, 7.158, 8.435], [1.239, 9.462, 1.225], [2.929, 12.069, 12.603], [12.261, 8.121, 6.18], [9.087, 8.832, 14.019], [5.942, 0.314, 14.229], [12.067, 13.817, 2.616], [6.169, 7.423, 12.214], [2.741, 3.248, 12.045], [0.288, 12.31, 5.063], [8.822, 1.159, 2.774], [2.564, 13.321, 10.684], [10.837, 10.299, 3.15], [1.095, 12.933, 1.31], [3.151, 5.682, 9.119], [4.701, 13.752, 9.741], [13.114, 6.818, 9.804], [13.985, 5.283, 8.199], [14.142, 5.906, 0.99], [7.034, 10.832, 11.356], [2.971, 6.659, 13.335], [11.413, 6.331, 13.084], [7.963, 3.988, 0.19], [11.707, 3.336, 1.575], [4.821, 2.428, 11.222], [13.889, 3.333, 12.686], [3.375, 0.5, 5.673], [6.376, 12.763, 3.186], [11.327, 11.845, 7.687]]}}, "run_times": ["melt and quench on a learned NEP in LAMMPS, and an anneal on PET-MAD-S 1.6, 6 runs (100 atoms): 1,163 to 1,284 s each on 4 vCPUs (AMD EPYC).", "r²SCAN+rVV10 relaxation in VASP, 6 runs (100 atoms): 815 to 2,652 s each on 16 vCPUs (AMD EPYC, Intel Xeon).", "r²SCAN response to a field in VASP, 2 runs (100 atoms): 1,518 to 2,499 s each on 16 vCPUs (AMD EPYC).", "r²SCAN+rVV10 force constants in VASP, 2 runs (100 atoms): 665 to 1,122 s each on 16 vCPUs (AMD EPYC).", "r²SCAN+rVV10 elastic constants in VASP, 6 runs (100 atoms): 716 to 1,911 s each on 16 vCPUs (AMD EPYC, Intel Xeon).", "HSE06 levels in VASP, 4 runs (100 atoms): 217 to 2,929 s each on 16 vCPUs (AMD EPYC, Intel Xeon).", "r²SCAN optical spectrum in VASP, 4 runs (100 atoms): 513 to 857 s each on 16 vCPUs (AMD EPYC).", "r²SCAN response to a field in VASP, with no result, 2 runs: 154 to 469 s each on 16 vCPUs (AMD EPYC, Intel Xeon)."]}